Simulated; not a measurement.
{"formula": "BiInO3", "space_group": "Pna2_1", "property": "Pockels effect", "method": {"name": "r²SCAN perturbation theory for χ⁽²⁾, the Raman tensors, the Born charges and the vibrations at Γ, in a clamped cell at 0 K and at low optical frequency", "program": "The DFT code, with our own scripts for combining those by Veithen, Gonze and Ghosez's formula", "known_error": "In our tests on ten bulk crystals with gaps over 1.5 eV in r²SCAN, a main entry was typically 16% from the measured one and 0.6 to 1.3 times it, but three or four times off against films of AlN and GaN, and other entries were rougher."}, "notes": ["r is in Voigt's notation, with x, y and z along a, b and c. Symmetry gives the entries that aren't listed, and all change sign in the inverted crystal.", "Each largest value is over all polarisations of the light and directions of the field. The field's sense, which isn't given, is the one that makes r positive, and its parts' signs follow that.", "A field E changes the refractive index n by −n³rE/2.", "Where a cation has a lone pair, as Pb, Bi and Sn can, r²SCAN can greatly overstate the polar distortion, as it did in PbTiO₃ and Sn₂P₂S₆.", "The tests that give the known error had no compound of Bi.", "The values leave out spin–orbit coupling.", "The remaining notes are on the crystal's structure and ground state.", "With spin–orbit coupling a gap in r²SCAN is usually too narrow, so it needn't be nearer the real one than the gap without."], "values": {"largest_r_pm_per_V": 9.72, "largest_n3r_pm_per_V": 115, "largest_n3r_over_the_permittivity_along_the_field_pm_per_V": 6.35, "of_the_largest_r": {"light_polarised": "along c", "field": "along c", "electrons_part_pm_per_V": 1.45, "ions_part_pm_per_V": 8.27, "clamped_permittivity_along_the_field": 18.1, "vibrations_that_give_most": [{"frequency_cm-1": 363, "part_pm_per_V": 2.5, "kinetic_energy": "94% on O"}, {"frequency_cm-1": 258, "part_pm_per_V": 2.36, "kinetic_energy": "88% on O and 11% on In"}, {"frequency_cm-1": 149, "part_pm_per_V": 2.23, "kinetic_energy": "46% on In, 39% on Bi and 16% on O"}]}, "r_pm_per_V": {"r33": 9.72, "r13": 2.36, "r51": 2.25, "r23": 2.0, "r42": -0.42}, "electrons_parts_pm_per_V": {"r33": 1.45, "r13": 0.24, "r51": 0.26, "r23": 0.03, "r42": 0.03}, "ions_parts_pm_per_V": {"r33": 8.27, "r13": 2.12, "r51": 2.0, "r23": 1.97, "r42": -0.46}, "refractive_indices_for_light_polarised": {"along a": 2.343, "along b": 2.373, "along c": 2.28}}, "structure": {"cell": {"a": 5.964, "b": 5.624, "c": 8.437}, "sites": [["Bi", "4a", 0.062, 0.0049, 0], ["In", "4a", 0.0023, 0.5024, 0.2208], ["O", "4a", 0.0457, 0.6109, 0.4619], ["O", "4a", 0.1671, 0.163, 0.2253], ["O", "4a", 0.2046, 0.1971, 0.6427]], "relaxed_in": "r²SCAN", "starting_structure": "a calculated one from the Materials Project"}, "ground_state": {"method": "r²SCAN", "program": "dft", "energy_above_hull_meV_per_atom": 29, "magnetic_order": "none"}, "notes_on_the_results": {"notes": ["The electrons' response keeps r²SCAN's own gap, which is about 3.6 eV on its k-mesh, though a mesh can miss the band edges. The cell is clamped, as above its acoustic resonances, so the part that a piezoelectric strain adds is left out.", "The product n³r is largest for about the same light and field as r.", "The ratio of n³r to the clamped permittivity along the field is largest for about the same light and field as r.", "The remaining notes are on the crystal's structure and ground state.", "Without spin–orbit coupling, a wide gap in r²SCAN of an oxide of Bi is typically within about 10% of the measured edge of absorption."]}, "run_times": {"this_property": ["r²SCAN DFPT Raman tensors and χ⁽²⁾ with their ground state (20 atoms, 18 k-points, 144-point k-mesh for the field's response in a reduced basis): 8.7 min on 16 vCPUs (AMD EPYC).", "r²SCAN DFPT Γ-point phonons, permittivity and Born charges with their ground state (20 atoms, 36 k-points, 144-point k-mesh for the field's response in a reduced basis): 6.2 min on 16 vCPUs (AMD EPYC).", "Together these used 4.0 vCPU-hours."]}}